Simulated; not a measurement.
{"formula": "SrV2O4", "space_group": "Pmmn", "property": "band gap", "method": {"name": "HSE06, without phonons or spin–orbit coupling", "program": "dft", "known_error": "In our tests on seven magnetic oxides of Ti or V, HSE06's gap was 0.9 to 2.2 eV wider than the measured one."}, "notes": ["Excitations within a partly filled d shell can absorb light far below this gap.", "Coordinates of k are in the reciprocal axes of the conventional cell.", "The remaining notes are on the crystal's structure and ground state.", "r²SCAN+U can choose the wrong magnetic order, or give one to a crystal that really has none."], "values": {"band_gap_eV": 2.59, "gap_type": "direct", "valence_top_at": "Γ", "conduction_bottom_at": "Γ", "least_direct_gap_eV": 2.59, "sizes_of_the_largest_moments_within_atomic_spheres_μB": {"V": 1.51}}, "structure": {"origin_choice": 2, "cell": {"a": 5.91, "b": 11.706, "c": 5.219}, "sites": [["Sr", "2a", 0.25, 0.25, 0.1499], ["Sr", "2b", 0.25, 0.75, 0.4486], ["V", "4c", 0, 0, 0], ["V", "4e", 0.25, 0.0075, 0.5067], ["O", "4e", 0.25, 0.0929, 0.8407], ["O", "4e", 0.25, 0.5843, 0.1692], ["O", "8g", 0.0022, 0.5967, 0.6581]], "relaxed_in": "r²SCAN+U (U = 1 eV on V)", "starting_structure": "a guess, made by putting other elements into another crystal's structure, and relaxing or resizing it with learned potentials"}, "ground_state": {"method": "r²SCAN+U", "program": "dft", "energy_above_hull_meV_per_atom": 0, "band_gap_eV": 1.14, "magnetic_order": "antiferromagnetic"}, "notes_on_the_results": {"notes": ["The valence bands are as high at the zone-boundary point k = (0, 0.5, 0), to within 0.01 eV."]}, "run_times": {"this_property": ["HSE06 single point with band energies (28 atoms, 24 k-points, bands at 6 k-points, spin-polarised): 2.6 min on 16 vCPUs (AMD EPYC)."]}}